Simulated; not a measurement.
{"material": "amorphous SiO₂/largely crystalline HfO₂ with an oxide layer of 75% Sr and 25% Ge", "family": "dipole layers between amorphous silica and largely crystalline hafnia", "design": {"dopant": "Ge", "codopant": "Sr", "share": 75}, "added_cations_1e14_per_cm2": {"Ge": 1.81, "Sr": 5.44}, "method": "Learned potentials made this structure. NEP89 quenched the two films, and PET-MAD relaxed them, and then, with every mass set to 25 u, melted the middle of the stack at 5000 K, held it at 3200 K for 4.5 ps, cooled it to 1400 K in 9 ps and then to 100 K, and relaxed it. r²SCAN at 500 eV (PAW, Γ point, dipole correction) then relaxed it for up to 12 steps, towards 0.12 eV/Å. Atoms tagged 0 stayed where the potentials put them, and those tagged 2 moved as one body. The undoped stacks' and crystalline oxides' values were calculated beforehand in the DFT code, with the same PAW files. A threshold shift is the vacuum step of a blank, which is the same stack with a layer of HfO₂, less this stack's.", "check_against_measurements": "This method missed its check: for six elements, differences between mean shifts were 0.32 V off, where 0.25 was allowed and predicting no change gives 0.44. That supports a large change's direction, and not its size. The other quantities are unchecked. No measured shift was compared for Ge. Measured with Sr alone, in other stacks: the most negative of five caps of unknown dose (Kirsch et al., Applied Physics Letters, 2008), whose shifts were 0.25 to 0.6 V in size (Sivasubramani et al., VLSI Symposium 2007).", "limits": "There is no silicon channel, gate metal or fixed charge, and the layer was put at the interface by hand. The potentials have no explicit long-range electrostatics. PET-MAD's energies favour large dipoles more than r²SCAN's do, so it probably exaggerates differences between layers. The slab's free faces can set its gap. The melt's height is fixed by an assumed volume for each oxide, which the added thickness mostly repeats.", "note": "This is one small glass. Its step scatters from glass to glass by 0.6 to 1.2 V, depending on the layer, so only the mean of many is a prediction. A state's shares are as the DFT code divides it among the atoms, and another division would give other shares.", "zero_of_the_shifts": "The blank only adds HfO₂ to HfO₂, which should shift nothing, yet its vacuum step lies 0.26 ± 0.05 V from that of the stack with no layer, for an unknown cause. So the zero of these shifts is unsure by about that much, and those from the blank were mostly more negative than the measured ones.", "threshold_shift_of_all_cells_V": {"mean": -0.923, "standard_error": 0.083, "cells": 128, "mean_from_the_stack_with_no_layer": -0.659}, "r2SCAN": {"vacuum_step_hafnia_less_silica_eV": -1.15, "slab_gap_eV": 4.232, "highest_filled_state_shares": {"Si": 0.04, "O": 0.94, "Hf": 0.0, "Sr": 0.02, "Ge": 0.0}, "lowest_empty_state_shares": {"Si": 0.05, "O": 0.61, "Hf": 0.12, "Sr": 0.1, "Ge": 0.13}, "threshold_shift_V": -0.825, "largest_force_left_eV_per_angstrom": 0.114, "dopants": {"Ge": {"effective_coordination_number": 3.98, "oxygen_bond_angstrom": 1.768, "share_of_its_oxygens_on_Si": 0.29, "share_of_its_oxygens_on_Hf": 0.43}, "Sr": {"effective_coordination_number": 4.64, "oxygen_bond_angstrom": 2.508, "share_of_its_oxygens_on_Si": 0.61, "share_of_its_oxygens_on_Hf": 0.43}}, "Si_O_Si_bridges": 42, "oxygens_on_one_Si": 12, "O_O_bonds": 0}, "structure_from_the_learned_potentials": {"cell_angstrom": [10.5, 10.5, 29.0], "elements": "Si Si O O O Si O Si Si O O Si O O Si O O O O O O Si O O Si Si Si Si O O O Si O O O O Si O Si O O O O O Si O O O Si O O Si O Si O O Si O O O Si O Si O O O O O Si O Si O O O O Hf O Hf O Hf O O Hf O Hf Hf O O Hf O O O Hf O Hf O Hf O O O Hf O Hf O Hf Hf O Hf O O O O O O O O O O O O Hf O O O O Hf Hf O O Hf O O O Hf Hf Hf O Hf O O Hf O O O Sr Sr O O O Sr O O Ge O Sr O O Sr O Ge Sr O", "tags": "011011000100011110110110101111011001110111111100100100111010000011000100212111112222122221121212211111221112212111212121221212121222212221112211111111111111111111", "positions_angstrom": [[5.265, 9.789, 6.168], [7.687, 5.661, 9.252], [3.335, 8.8, 11.889], [4.364, 3.748, 6.573], [8.673, 4.936, 10.366], [0.301, 7.851, 16.372], [2.082, 4.79, 7.224], [4.171, 7.804, 8.182], [0.012, 1.104, 6.895], [1.932, 9.989, 13.595], [4.382, 6.175, 7.901], [0.307, 8.926, 5.904], [2.952, 1.602, 7.378], [10.485, 3.216, 11.353], [9.493, 9.044, 11.142], [5.297, 4.236, 12.896], [7.045, 6.239, 13.035], [5.263, 8.869, 7.546], [0.635, 5.731, 10.977], [9.387, 8.709, 16.273], [6.665, 4.502, 8.694], [4.521, 7.913, 11.302], [1.778, 2.954, 9.107], [0.81, 10.486, 6.007], [0.717, 2.968, 12.87], [8.231, 9.89, 6.14], [1.846, 8.734, 12.532], [7.189, 7.284, 11.805], [2.789, 4.728, 12.037], [10.193, 2.34, 13.914], [0.596, 0.721, 8.393], [6.222, 5.115, 13.945], [0.809, 4.586, 13.358], [3.448, 6.298, 5.532], [4.139, 8.991, 5.242], [8.592, 8.012, 12.114], [2.967, 0.849, 13.603], [6.657, 2.495, 10.69], [2.056, 1.378, 8.711], [0.563, 8.912, 11.604], [9.384, 8.299, 9.694], [8.888, 10.477, 11.297], [6.953, 6.691, 10.302], [5.37, 5.822, 15.066], [10.237, 4.523, 10.334], [4.38, 0.695, 12.957], [1.498, 8.148, 5.112], [10.365, 4.466, 8.7], [1.512, 5.664, 12.342], [6.758, 9.815, 5.482], [2.825, 8.132, 7.323], [5.92, 3.387, 9.622], [8.307, 6.558, 7.993], [2.994, 7.885, 5.716], [4.31, 8.123, 9.73], [2.867, 0.607, 9.814], [4.352, 4.802, 11.726], [8.932, 0.849, 6.532], [1.614, 8.822, 16.463], [9.318, 9.075, 5.214], [3.603, 5.219, 6.793], [0.397, 2.699, 6.785], [4.455, 2.186, 7.18], [5.073, 0.924, 6.343], [4.645, 4.146, 10.308], [0.586, 6.61, 15.459], [5.297, 2.321, 8.579], [10.45, 8.149, 7.322], [1.056, 3.74, 7.893], [4.553, 6.398, 11.717], [9.045, 8.014, 8.151], [8.076, 9.159, 7.574], [2.002, 5.699, 23.828], [5.331, 10.09, 16.355], [8.997, 5.699, 23.824], [8.915, 8.644, 18.509], [7.377, 4.015, 14.428], [3.727, 5.976, 19.708], [1.962, 7.126, 19.878], [7.24, 0.707, 19.794], [8.99, 2.889, 23.884], [1.996, 0.448, 23.834], [0.248, 1.74, 23.462], [0.252, 0.487, 21.878], [8.912, 3.246, 18.553], [9.004, 9.578, 22.364], [9.002, 0.45, 23.836], [0.248, 3.213, 22.076], [3.749, 6.988, 23.46], [3.902, 1.884, 17.871], [5.454, 7.146, 19.924], [5.499, 8.138, 23.887], [7.215, 6.012, 19.696], [5.495, 0.448, 23.82], [2.039, 8.657, 18.519], [7.257, 0.481, 21.878], [2.0, 4.326, 22.356], [8.97, 4.602, 20.209], [3.781, 4.549, 18.225], [2.07, 1.894, 19.782], [5.529, 3.32, 18.557], [7.176, 2.106, 18.361], [8.995, 4.324, 22.358], [7.235, 5.735, 21.878], [0.212, 5.955, 19.742], [3.716, 0.744, 19.791], [1.948, 4.626, 20.119], [5.492, 4.328, 22.36], [2.002, 2.891, 23.885], [7.55, 1.092, 14.583], [1.999, 8.141, 23.886], [0.217, 9.907, 18.342], [1.976, 9.87, 20.244], [5.389, 1.902, 20.027], [7.254, 8.459, 22.075], [9.02, 1.849, 20.031], [5.495, 5.696, 23.838], [8.954, 9.829, 20.219], [3.737, 0.479, 21.873], [8.993, 7.125, 19.89], [5.5, 9.57, 22.357], [5.492, 2.889, 23.885], [3.754, 7.337, 18.034], [3.75, 8.455, 22.067], [5.537, 9.828, 20.175], [3.744, 1.739, 23.454], [1.856, 3.423, 18.278], [3.746, 3.203, 22.059], [5.483, 4.61, 20.191], [7.249, 6.988, 23.462], [0.252, 8.459, 22.065], [0.254, 5.736, 21.873], [7.242, 3.209, 22.065], [0.28, 0.78, 19.779], [0.252, 6.992, 23.456], [2.001, 9.577, 22.358], [3.754, 5.732, 21.876], [5.481, 8.636, 18.488], [1.871, 3.711, 16.366], [7.197, 4.595, 18.254], [7.245, 1.742, 23.456], [9.004, 8.139, 23.888], [8.705, 2.856, 16.48], [7.285, 9.895, 18.233], [7.185, 9.305, 15.076], [3.195, 5.805, 15.994], [2.08, 2.09, 12.928], [3.692, 9.829, 18.37], [5.979, 8.464, 11.838], [0.484, 0.754, 15.964], [1.806, 7.121, 12.991], [5.645, 2.558, 16.19], [7.306, 2.543, 15.481], [0.206, 2.085, 18.114], [8.266, 1.944, 12.307], [3.076, 1.131, 15.261], [0.09, 4.622, 18.214], [10.194, 4.474, 15.517], [7.185, 7.441, 18.102], [4.495, 1.107, 16.353], [4.969, 0.54, 10.681], [0.203, 7.357, 18.006]]}, "structure_after_r2SCAN": {"cell_angstrom": [10.5, 10.5, 29.0], "elements": "Si Si O O O Si O Si Si O O Si O O Si O O O O O O Si O O Si Si Si Si O O O Si O O O O Si O Si O O O O O Si O O O Si O O Si O Si O O Si O O O Si O Si O O O O O Si O Si O O O O Hf O Hf O Hf O O Hf O Hf Hf O O Hf O O O Hf O Hf O Hf O O O Hf O Hf O Hf Hf O Hf O O O O O O O O O O O O Hf O O O O Hf Hf O O Hf O O O Hf Hf Hf O Hf O O Hf O O O Sr Sr O O O Sr O O Ge O Sr O O Sr O Ge Sr O", "tags": "011011000100011110110110101111011001110111111100100100111010000011000100212111112222122221121212211111221112212111212121221212121222212221112211111111111111111111", "positions_angstrom": [[5.265, 9.789, 6.168], [7.595, 5.724, 9.23], [3.102, 8.868, 11.882], [4.364, 3.748, 6.573], [8.556, 4.994, 10.335], [-0.64, 8.21, 16.229], [2.082, 4.79, 7.224], [4.171, 7.804, 8.182], [0.012, 1.104, 6.895], [1.628, 10.001, 13.594], [4.382, 6.175, 7.901], [0.307, 8.926, 5.904], [2.952, 1.602, 7.378], [10.358, 3.343, 11.344], [9.286, 9.01, 11.147], [4.878, 4.283, 12.777], [6.656, 6.283, 12.954], [5.263, 8.869, 7.546], [0.361, 5.904, 11.0], [8.46, 9.102, 16.156], [6.665, 4.502, 8.694], [4.279, 7.993, 11.267], [1.774, 2.95, 9.102], [0.81, 10.486, 6.007], [0.523, 3.097, 12.881], [8.231, 9.89, 6.14], [1.624, 8.761, 12.554], [6.937, 7.317, 11.754], [2.474, 4.772, 11.74], [9.893, 2.538, 13.857], [0.596, 0.721, 8.393], [5.691, 5.253, 13.836], [0.702, 4.692, 13.396], [3.448, 6.298, 5.532], [4.139, 8.991, 5.242], [8.363, 7.97, 12.068], [2.558, 0.886, 13.701], [6.448, 2.633, 10.79], [2.056, 1.378, 8.711], [0.335, 8.889, 11.642], [9.307, 8.278, 9.699], [8.648, 10.435, 11.278], [6.772, 6.746, 10.229], [4.733, 6.024, 14.822], [10.118, 4.621, 10.305], [4.063, 0.67, 13.274], [1.498, 8.148, 5.112], [10.365, 4.466, 8.7], [1.307, 5.743, 12.298], [6.758, 9.815, 5.482], [2.825, 8.132, 7.323], [5.814, 3.454, 9.601], [8.307, 6.558, 7.993], [2.994, 7.885, 5.716], [4.148, 8.222, 9.702], [2.844, 0.628, 9.842], [4.052, 4.866, 11.537], [8.932, 0.849, 6.532], [0.666, 9.195, 16.322], [9.318, 9.075, 5.214], [3.603, 5.219, 6.793], [0.397, 2.699, 6.785], [4.455, 2.186, 7.18], [5.073, 0.924, 6.343], [4.479, 4.235, 10.139], [-0.391, 6.994, 15.269], [5.297, 2.321, 8.579], [10.45, 8.149, 7.322], [1.056, 3.74, 7.893], [4.256, 6.46, 11.597], [9.045, 8.014, 8.151], [8.076, 9.159, 7.574], [1.084, 6.172, 23.71], [4.557, 10.224, 16.336], [8.08, 6.172, 23.707], [8.011, 9.085, 18.388], [6.834, 4.212, 14.41], [2.823, 6.429, 19.579], [1.046, 7.574, 19.736], [6.36, 1.163, 19.694], [8.073, 3.362, 23.766], [1.078, 0.921, 23.716], [-0.669, 2.213, 23.344], [-0.665, 0.96, 21.761], [8.029, 3.669, 18.434], [8.086, 10.051, 22.247], [8.084, 0.923, 23.718], [-0.67, 3.686, 21.958], [2.832, 7.461, 23.343], [3.322, 2.22, 17.764], [4.54, 7.586, 19.783], [4.581, 8.611, 23.77], [6.313, 6.467, 19.575], [4.577, 0.921, 23.703], [1.142, 9.075, 18.361], [6.339, 0.954, 21.76], [1.082, 4.799, 22.239], [8.07, 5.058, 20.086], [2.916, 4.945, 18.142], [1.256, 2.34, 19.606], [4.66, 3.761, 18.541], [6.281, 2.548, 18.244], [8.077, 4.797, 22.241], [6.318, 6.208, 21.76], [-0.713, 6.402, 19.612], [2.869, 1.166, 19.669], [1.022, 5.088, 19.999], [4.575, 4.801, 22.243], [1.084, 3.364, 23.767], [7.14, 1.266, 14.418], [1.082, 8.614, 23.768], [-0.685, 10.334, 18.225], [1.081, 10.321, 20.11], [4.525, 2.37, 20.016], [6.336, 8.932, 21.958], [8.136, 2.304, 19.915], [4.577, 6.169, 23.721], [8.077, 10.291, 20.108], [2.82, 0.952, 21.755], [8.085, 7.586, 19.78], [4.582, 10.043, 22.239], [4.574, 3.362, 23.767], [2.842, 7.74, 17.881], [2.833, 8.928, 21.95], [4.622, 10.282, 20.034], [2.827, 2.212, 23.336], [0.922, 3.897, 18.196], [2.829, 3.676, 21.942], [4.59, 5.084, 20.105], [6.331, 7.461, 23.344], [-0.665, 8.932, 21.948], [-0.664, 6.209, 21.756], [6.324, 3.682, 21.948], [-0.588, 1.21, 19.666], [-0.666, 7.465, 23.338], [1.083, 10.05, 22.241], [2.836, 6.205, 21.759], [4.598, 9.083, 18.33], [1.073, 4.146, 16.292], [6.307, 5.03, 18.145], [6.327, 2.215, 23.339], [8.087, 8.612, 23.77], [8.01, 3.037, 16.391], [6.413, 10.347, 18.159], [6.285, 9.57, 14.812], [2.495, 6.118, 15.807], [1.804, 2.111, 12.862], [2.777, 10.261, 18.214], [5.74, 8.519, 11.83], [-0.522, 1.066, 15.936], [1.654, 7.149, 13.045], [4.977, 2.628, 15.823], [6.672, 2.674, 15.32], [-0.65, 2.521, 18.051], [8.165, 1.975, 12.199], [2.394, 1.311, 15.291], [-0.829, 5.064, 18.068], [9.447, 4.764, 15.279], [6.289, 7.872, 17.977], [3.834, 1.321, 16.316], [4.783, 0.72, 10.969], [-0.723, 7.753, 17.866]]}, "run_times": ["melt and quench of 2 cells with the learned potential PET-MAD, 64 runs (162 atoms): 2,434 to 6,188 s each on 4 vCPUs (AMD EPYC, Intel Xeon).", "r²SCAN relaxation, 128 runs (162 atoms): 106 to 1,242 s each on 16 vCPUs (AMD EPYC, Intel Xeon).", "HSE06 single point, 4 runs (162 atoms): 413 to 866 s each on 16 vCPUs (AMD EPYC, Intel Xeon)."]}